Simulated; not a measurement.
{"formula": "BiScIn2O6", "space_group": "R3", "property": "piezoelectric response", "method": {"name": "r²SCAN, from the Berry phases and stresses of strained cells, the Born charges and the vibrations at Γ, at 0 K", "program": "dft", "known_error": "In our tests of r²SCAN on three crystals like wurtzite, d₃₃ was 2 to 20% from the measured one, and a soft crystal's coefficients, or those whose electrons' and atoms' parts largely cancel, can be much further off."}, "notes": ["The coefficients are the independent ones of one domain, in Voigt's notation, with x along a and y in the plane of a and b. e is for a held strain, and d for a free crystal. Both change sign in the inverted crystal.", "The values leave out spin–orbit coupling.", "The remaining notes are on the crystal's structure and ground state.", "With spin–orbit coupling a gap in r²SCAN is usually too narrow, so it needn't be nearer the real one than the gap without."], "structure": {"cell": {"a": 5.605, "c": 14.685}, "sites": [["Bi", "3a", 0, 0, 0], ["Sc", "3a", 0, 0, 0.4883], ["In", "3a", 0, 0, 0.2759], ["In", "3a", 0, 0, 0.7814], ["O", "9b", 0.0265, 0.6689, 0.5479], ["O", "9b", 0.0344, 0.2954, 0.3859]], "relaxed_in": "r²SCAN", "starting_structure": "a calculated one from the Alexandria database"}, "values": {"largest_longitudinal_e_C_per_m2": 0.38, "largest_longitudinal_d_pC_per_N": 6.4, "largest_shear_d_pC_per_N": 9.4, "size_of_hydrostatic_d_pC_per_N": 2.0, "largest_longitudinal_g_mV_m_per_N": 28.9, "largest_thickness_coupling_k2_percent": 0.3, "largest_shear_thickness_coupling_k2_percent": 2.2, "largest_clamped_film_e31f_C_per_m2": 1.18, "largest_harvesting_figure_GPa": 6.6, "e_C_per_m2": {"e11": -0.22, "e14": -0.3, "e15": 0.24, "e22": -0.16, "e31": -1.01, "e33": 0.27}, "d_pC_per_N": {"d11": -2.0, "d14": -4.6, "d15": 4.3, "d22": -0.9, "d31": -4.2, "d33": 6.4}, "elastic_constants_GPa": {"C11": 264, "C12": 148, "C13": 111, "C33": 188, "C44": 59.7, "C14": 3.8, "C15": 7.3}}, "ground_state": {"method": "r²SCAN", "program": "dft", "energy_above_hull_meV_per_atom": 78, "magnetic_order": "none"}, "notes_on_the_results": {"notes": ["The longitudinal e is largest in size along (x, y, z) = (−0.29, 0.89, 0.34), at −0.38 C/m². Of that, −0.11 comes from the electrons with the atoms held, and −0.27 from the atoms' shifts, to which the vibration at 228 cm⁻¹ (68% O and 24% In, by kinetic energy) gives −0.47.", "A plate's most nearly longitudinal thickness vibration has a coupling k² of up to 0.3%, with the plate's normal along (x, y, z) = (−0.64, −0.64, 0.41). Along it, the static permittivity with the cell held is 25.0, and the stiffness against stretching is 255 GPa. A shear thickness vibration's k² is up to 2.2%, with the normal along (x, y, z) = (−0.24, 0.75, 0.62). Its motion is along (x, y, z) = (0.44, −0.38, 0.81), with an e of 0.52 C/m² in size and a stiffness at zero field of 54.8 GPa. The static permittivity along that normal is 24.7.", "In a film that its substrate holds in the plane, the transverse coefficient e₃₁,f, which is the charge on its faces for a stretch in the plane, is up to 1.18 C/m² in size, with the film's normal along (x, y, z) = (0.07, 0.00, 1.00). With that normal, e₃₁,f is −1.17 C/m² for a stretch along (x, y, z) = (0.81, −0.59, −0.05), against −1.15 for one across that. Of the −1.17, −0.33 comes from the electrons with the atoms held, and −0.84 from the atoms' shifts, to which the vibration at 231 cm⁻¹ (68% O and 29% In, by kinetic energy) gives −0.71. The harvesting figure e₃₁,f²/ε is up to 6.6 GPa, with the normal along (x, y, z) = (0.00, −0.08, 1.00), where e₃₁,f is 1.18 C/m² in size and the film's relative permittivity is 23.8.", "In size, the largest longitudinal d is 6.4 pC/N, along c. The largest voltage coefficient g of a plate with electrodes on its faces, which is d over the free crystal's permittivity, both along its normal, is 28.9 mV m/N, along c. The largest shear coefficient of any cut is 9.4 pC/N in size, with the field along (x, y, z) = (−0.51, −0.51, 0.69), and the shear in a plane that contains the field. The hydrostatic coefficient, which is the polarisation that an equal pressure on all sides gives, is 2.0 pC/N in size. For a field along the polar axis, in whichever sense gives the larger result, the least of the three principal strain coefficients is −4.2 pC/N.", "The remaining notes are on the crystal's structure and ground state.", "Without spin–orbit coupling, a wide gap in r²SCAN of an oxide of Bi is typically within about 10% of the measured edge of absorption."]}, "run_times": {"this_property": ["r²SCAN DFPT Γ-point phonons, permittivity and Born charges with their ground state (10 atoms, 4×4×4 k-mesh, further k-points of its own for the field's response): 34 s on 16 vCPUs (Intel Xeon).", "r²SCAN single point with Berry-phase polarisation, 5 runs (10 atoms, 5×5×5 k-mesh): 8 to 26 s each on 4 vCPUs (Intel Xeon), summing to 77 s.", "Together these used 14 vCPU-minutes."]}}